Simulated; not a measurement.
{"formula": "Na5Br4Cl", "space_group": "Immm", "property": "electric field gradients and quadrupole couplings", "method": {"name": "r²SCAN+rVV10", "program": "dft", "known_error": "In our tests on 74 crystals, 83 quadrupole couplings of various elements lay typically 10% from the measured ones, and within 25% four times in five, though small ones can be far off."}, "notes": ["The gradients are for atoms at rest. Vzz is the tensor's principal value of largest size. A coupling is the size of eQVzz/h, for the isotope's tabulated quadrupole moment Q (Stone, IAEA, INDC(NDS)-0833, 2021). A site's number counts its element's sites in the structure's order.", "The remaining notes are on the crystal's structure and ground state.", "The gap of a halide in r²SCAN+rVV10 is typically 25 to 35% too narrow, by our tests."], "caution": "Some of these results are doubtful; see the notes after them.", "structure": {"cell": {"a": 4.122, "b": 5.841, "c": 20.634}, "sites": [["Na", "2a", 0, 0, 0], ["Na", "4i", 0, 0, 0.2013], ["Na", "4i", 0, 0, 0.4061], ["Br", "4j", 0.5, 0, 0.0991], ["Br", "4j", 0.5, 0, 0.3025], ["Cl", "2d", 0.5, 0, 0.5]], "relaxed_in": "r²SCAN+rVV10", "starting_structure": "a calculated one from the Alexandria database"}, "values": {"sites": {"Na1": {"Vzz_1e21_V_per_m2": 0.31, "asymmetry": 0.01, "isotope": "23Na", "quadrupole_coupling_size_MHz": 0.788, "highest_NQR_line_MHz": 0.394}, "Na2": {"Vzz_1e21_V_per_m2": -0.075, "asymmetry": 0.81, "isotope": "23Na", "quadrupole_coupling_size_MHz": 0.189, "highest_NQR_line_MHz": 0.104}, "Na3": {"Vzz_1e21_V_per_m2": 0.063, "asymmetry": 0.35, "isotope": "23Na", "quadrupole_coupling_size_MHz": 0.158, "highest_NQR_line_MHz": 0.081}, "Br1": {"Vzz_1e21_V_per_m2": -0.33, "asymmetry": 0.52, "isotope": "79Br", "quadrupole_coupling_size_MHz": 2.45, "highest_NQR_line_MHz": 1.28}, "Br2": {"Vzz_1e21_V_per_m2": -0.61, "asymmetry": 0.95, "isotope": "79Br", "quadrupole_coupling_size_MHz": 4.55, "highest_NQR_line_MHz": 2.6}, "Cl": {"Vzz_1e21_V_per_m2": 0.75, "asymmetry": 0.77, "Vzz_axis": "along a", "isotope": "35Cl", "quadrupole_coupling_size_MHz": 1.49, "highest_NQR_line_MHz": 0.817}}}, "ground_state": {"method": "r²SCAN+rVV10", "program": "dft", "energy_above_hull_meV_per_atom": 5, "magnetic_order": "none"}, "notes_on_the_results": {"notes": ["By Löwdin's projections, Cl's p orbital along the axis of Vzz holds 1.92 electrons, and the two across it 1.93 each on average. These counts move charge from anions to cations, so they compare only between sites with like neighbours, and to about 0.03 electron. In our tests an imbalance of under 0.2 electron followed the gradient poorly.", "Where the asymmetry is near 1, Vzz's sign and axis say little."]}, "run_times": {"this_property": ["r²SCAN+rVV10 single point with electric field gradients (10 atoms, 160 k-points): 18 s on 4 vCPUs (Intel Xeon).", "r²SCAN+rVV10 single point (10 atoms, 160 k-points): 29 s on 4 vCPUs (Intel Xeon).", "Together these used 3.1 vCPU-minutes."]}}